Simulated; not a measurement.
{"formula": "K2CuIn3Se6", "space_group": "C2/c", "property": "relaxed structure and ground state", "method": {"name": "r²SCAN+rVV10", "program": "dft", "in_general": "The crystal is relaxed with density functional theory in a plane-wave PAW code, using r²SCAN+rVV10, with spin. That is r²SCAN, a meta-GGA functional, with the nonlocal rVV10 term for dispersion forces. DFT starts from a learned potential's guess (PET-MAD or PET-OMat) where that lies near the starting structure, and from the starting structure too where the guess goes far. A few collinear magnetic orders are tried wherever a moment survives, and the relaxation keeps the starting symmetry unless such an order lowers it. All this is at 0 K, for perfectly ordered crystals, without zero-point energy, spin–orbit coupling or a Hubbard U."}, "values": {"volume_Å3_per_atom": 28.81, "density_g_per_cm3": 4.61, "formation_energy_eV_per_atom": -0.911, "cohesive_energy_eV_per_atom": 3.42, "band_gap_eV": 1.11, "least_direct_gap_eV": 1.11, "magnetic_order": "none"}, "structure": {"cell": {"a": 11.464, "b": 11.473, "c": 21.231, "beta": 97.87}, "sites": [["K", "8f", 0.0696, 0.1747, 0.0838], ["K", "8f", 0.1538, 0.451, 0.4162], ["Cu", "8f", 0.25, 0.1869, 0.75], ["In", "4e", 0, 0.0613, 0.25], ["In", "4e", 0, 0.5647, 0.25], ["In", "8f", 0.0346, 0.1869, 0.8859], ["In", "8f", 0.2154, 0.437, 0.6138], ["Se", "8f", 0.061, 0.3217, 0.5381], ["Se", "8f", 0.1037, 0.4218, 0.1794], ["Se", "8f", 0.1247, 0.0595, 0.68], ["Se", "8f", 0.1395, 0.2042, 0.3206], ["Se", "8f", 0.1602, 0.3145, 0.82], ["Se", "8f", 0.1686, 0.0521, 0.962]], "relaxed_in": "r²SCAN+rVV10", "starting_structure": "a measured one from the Crystallography Open Database", "before_relaxation": {"space_group": "C2/c", "cell": {"a": 11.445, "b": 11.495, "c": 21.263, "beta": 97.68}, "sites": [["K", "8f", 0.0791, 0.1844, 0.0826], ["K", "8f", 0.1632, 0.4406, 0.4174], ["Cu", "8f", 0.2488, 0.1874, 0.75], ["In", "4e", 0, 0.061, 0.25], ["In", "4e", 0, 0.5635, 0.25], ["In", "8f", 0.0342, 0.1876, 0.8851], ["In", "8f", 0.2164, 0.4371, 0.6147], ["Se", "8f", 0.0756, 0.309, 0.5404], ["Se", "8f", 0.1019, 0.4243, 0.1793], ["Se", "8f", 0.1211, 0.058, 0.6795], ["Se", "8f", 0.137, 0.2011, 0.3208], ["Se", "8f", 0.1568, 0.3178, 0.8204], ["Se", "8f", 0.1812, 0.0665, 0.9599]]}}, "measured": ["Measured at an unlisted temperature: a = 11.445 Å, b = 11.495 Å, c = 21.263 Å and β = 97.68° (Ma et al., Inorganic Chemistry, 2003; COD 4313155). The relaxed volume is 0.2% smaller. In the measured cell, the relaxed fractional coordinates put every atom within 0.23 Å of its measured place."], "notes_on_the_results": {"notes": ["Relaxed K₂CuIn₃Se₆: space group C2/c, 48 atoms in the primitive cell, 28.81 Å³ per atom, 4.61 g/cm³", "Neighbours: K1 and K2 have 7 Se at 3.27 to 3.80 Å [1 more Se at 4.53 to 4.54 Å]. Cu has 4 Se (2 at 2.41 and 2 at 2.44 Å) [CuSe₄ tetrahedron, angles 104 to 119°]. In1, In2, In3 and In4 have 4 Se at 2.58 to 2.61 Å [InSe₄ tetrahedron, angles 102 to 116°]. Se1 and Se6 have 2 In at 2.58 to 2.59 Å (103° apart) and 3 K (2 at 3.27 to 3.28 and 1 at 3.80 Å). Se2, Se3, Se4 and Se5 have 1 Cu at 2.41 to 2.44 Å, 2 In at 2.59 to 2.61 Å and 2 K at 3.36 to 3.48 Å. The shortest K–In distance is 3.94 Å.", "Formation energy: −0.911 eV per atom, from bcc K (space group Im-3m), fcc Cu (space group Fm-3m), fcc In (space group Fm-3m) and trigonal Se (space group P3_121).", "Magnetism: no moments survive from a start with parallel spins.", "Band gap (r²SCAN+rVV10): 1.11 eV, direct, at Γ."]}, "run_times": {"this_calculation": ["The learned potential PET-MAD, first guess at the structure, which DFT may not use (48 atoms): 8 s on 4 vCPUs (AMD EPYC).", "r²SCAN+rVV10 single point, 2 runs (48 atoms): 27 s (9 k-points, spin-polarised) and 74 s (32 k-points) on 16 vCPUs.", "r²SCAN+rVV10 relaxation (48 atoms, 9 k-points, 6 steps): 57 s on 16 vCPUs (Intel Xeon).", "r²SCAN+rVV10 single point with band energies, 2 runs (48 atoms, 9 k-points): 15 s (bands at 5 k-points) and 92 s (bands at 40 k-points) on 16 vCPUs.", "Together these used 71 vCPU-minutes."]}}